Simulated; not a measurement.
{"formula": "Li2CoGeO4", "space_group": "Pc", "property": "refractive index and optical absorption", "method": {"name": "r²SCAN+U by independent particles, moved to HSE06's gap, without excitons, local fields, phonons or spin–orbit coupling", "program": "dft", "known_error": "We have no test on magnets, and in our tests on 54 other crystals with direct gaps over 1.2 eV, it missed the refractive index measured below the gap by 3% on average."}, "notes": ["In a magnet one shift for all transitions is crude, and those within an ion's own shell, which colour many such crystals, are missing.", "The onsets share the error of HSE06's gap. In our tests on 44 magnetic insulators of 3d metals, HSE06 missed the measured gap, mostly an edge of absorption, by 0.7 eV on average, and was usually too wide.", "The remaining notes are on the crystal's structure and ground state.", "In our tests on oxides, the gap in r²SCAN with a U missed measured ones by 0.5 eV on average, and was about as often too wide as too narrow.", "r²SCAN+U can choose the wrong magnetic order, or give one to a crystal that really has none."], "values": {"refractive_index_at_long_wavelengths": 1.75, "electronic_permittivity": 3.07, "refractive_index_at_589_nm": 1.78, "refractive_index_at_589_nm_by_polarisation": {"nearly perpendicular to the ab plane": 1.77, "at 6° from a": 1.79, "along b": 1.79}, "birefringence_at_long_wavelengths": 0.015, "birefringence_at_589_nm": 0.017, "abbe_number": 39, "onset_of_direct_absorption_at_1_per_μm_eV": 4.74, "onset_above_band_gap_eV": 0.73, "onset_of_direct_absorption_at_10_per_μm_eV": 5.09, "direct_absorption_at_589_nm_per_μm": 0, "efficiency_of_an_ideal_solar_cell_0.5_μm_thick_by_direct_absorption_percent": 0.0}, "structure": {"cell": {"a": 5.021, "b": 5.459, "c": 8.085, "beta": 128.3}, "sites": [["Li", "2a", 0, 0.1626, 0], ["Li", "2a", 0.2507, 0.3273, 0.7513], ["Co", "2a", 0.7443, 0.3348, 0.2457], ["Ge", "2a", 0.4938, 0.1676, 0.5002], ["O", "2a", 0.1429, 0.1746, 0.5005], ["O", "2a", 0.3739, 0.3229, 0.2716], ["O", "2a", 0.6068, 0.1371, -0.001], ["O", "2a", 0.8371, 0.3187, 0.7288]], "relaxed_in": "r²SCAN+U (U = 2.3 eV on Co)", "starting_structure": "a calculated one from the Alexandria database"}, "ground_state": {"method": "r²SCAN+U", "program": "dft", "energy_above_hull_meV_per_atom": 0, "magnetic_order": "antiferromagnetic"}, "notes_on_the_results": {"notes": ["Every transition is moved up by 0.88 eV, which makes the least direct gap 4.04 eV, as in HSE06. The band gap in HSE06 is 4.01 eV, and without phonons nothing is absorbed between the two.", "The transition across r²SCAN+U's least direct gap is forbidden or nearly so: its Kane energy 2|p|²/m is under 0.01 eV. The first transition at that point whose mean Kane energy is 1 eV or more lies 0.74 eV higher.", "Direct absorption that is under 1 per μm, but can still matter in a thick piece, begins at the least direct gap of 4.04 eV.", "The polarisations' onsets lie close together: their spread, from where one reaches 1 per μm to where all do, is 0.07 eV.", "Up to 11 eV, the mean ε₂, smoothed by 0.1 eV, has peaks of 0.87 at 5.3 eV, 1.1 at 6.1 eV, 2.4 at 7.4 eV and 2.6 at 8.8 eV."]}, "run_times": {"this_property": ["HSE06 single point with band energies (32 atoms, 18 k-points, bands at 6 k-points, spin-polarised): 44 s on 16 vCPUs (AMD EPYC).", "r²SCAN+U single point with independent-particle optics (32 atoms, 120 k-points, 60-point k-mesh for the optics, 224 bands, k·p interpolation between the k-points, spin-polarised): 92 s on 16 vCPUs (AMD EPYC).", "r²SCAN+U single point with independent-particle optics (32 atoms, 120 k-points, 1 k-point for the optics, 67 empty bands, spin-polarised): 1.8 min on 16 vCPUs (Intel Xeon).", "Together these used 65 vCPU-minutes."]}}